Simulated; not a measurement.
{"formula": "BeGeN2", "space_group": "Pna2_1", "property": "surface energy and band edges", "of": {"face": "(1 1 0)", "terminations": ["BeN, with BeN at 0.34 Å beneath it as cut", "BeN, with GeN at 0.32 Å beneath it as cut"]}, "method": {"name": "r²SCAN on a slab", "program": "dft"}, "notes": ["The cut breaks 10.6 Be–N (1.76 to 1.79 Å) and 5.3 Ge–N (1.85 to 1.86 Å) bonds per nm², for the two new faces together.", "The slab's two sides differ, so its energy and stress are their means, and any pair of numbers is in the order of the terminations.", "The slab is bare and stoichiometric. A learned potential (PET-OMat) chose its cut.", "The remaining notes are on the crystal's structure and ground state.", "The gap in r²SCAN is typically 20 to 30% too narrow, by our tests."], "caution": "Some of these results are doubtful; see the notes after them.", "structure": {"cell": {"a": 5.144, "b": 5.906, "c": 4.838}, "sites": [["Be", "4a", 0.0803, 0.1251, 0], ["Ge", "4a", 0.09, 0.6246, -0.0002], ["N", "4a", 0.0739, 0.1171, 0.366], ["N", "4a", 0.0892, 0.6326, 0.3856]], "relaxed_in": "r²SCAN", "starting_structure": "a calculated one from the Materials Project", "slab": {"atoms": 80, "thickness_A": 19.4, "surface_cell": {"a": 4.84, "b": 7.83, "gamma": 90.0}}}, "values": {"mean_surface_energy_J_per_m2": null, "ionisation_energy_eV": null, "electron_affinity_eV": null}, "ground_state": {"method": "r²SCAN", "program": "dft", "energy_above_hull_meV_per_atom": 0, "magnetic_order": "none"}, "notes_on_the_results": {"notes": ["As cut, the slab has an electric field inside, from a polar cut or from charge that passes between its sides, and it wasn't relaxed. Another termination of this face needn't have one. Such a field tilts a slab's levels, and makes its energy depend on its thickness. So its figures are unreliable, and none is given as a value."], "on_the_method": {"known_error": "None applies, since it gives no value."}}, "run_times": {"this_property": ["The learned potential PET-OMat, first guess at the structure, which DFT may not use (16 atoms): 13 s on 4 vCPUs (AMD EPYC).", "The learned potential PET-OMat, screening and relaxations of candidate slabs, 4 runs (at most 128 atoms): from 49 s (1 face) to 6.7 min (13 faces) on 16 vCPUs, summing to 10 min.", "r²SCAN relaxation in a fixed cell, 6 runs (cell with vacuum): from 14 s (32 atoms, 12 k-points, 6 steps) to 44 s (80 atoms, 12 k-points, 7 steps) on 16 vCPUs (AMD EPYC), summing to 2.6 min.", "r²SCAN single point, 8 runs: from 11 s (16 atoms, 105 k-points) to 39 s (32 atoms, 20 k-points, cell with vacuum) on 4 vCPUs (AMD EPYC), summing to 3.1 min.", "r²SCAN single point, 7 runs: from 16 s (48 atoms, 15 k-points, cell with vacuum) to 4.1 min (80 atoms, 84 k-points, cell with vacuum) on 16 vCPUs (AMD EPYC), summing to 6.6 min.", "r²SCAN single point with band energies, 3 runs (cell with vacuum): from 45 s (48 atoms, 20 k-points, bands at 38 k-points) to 66 s (80 atoms, 15 k-points, bands at 22 k-points) on 16 vCPUs (AMD EPYC), summing to 2.6 min.", "r²SCAN single point with band energies, 2 runs (16 atoms, bands at 1 k-point): 6 s (36 k-points) and 8 s (54 k-points) on 4 vCPUs (AMD EPYC).", "HSE06 single point (16 atoms, 36 k-points): 8 s on 16 vCPUs (AMD EPYC).", "HSE06 single point, 3 runs (cell with vacuum): from 1.7 min (32 atoms, 9 k-points) to 4.8 min (48 atoms, 6 k-points) on 16 vCPUs (AMD EPYC), summing to 8.2 min.", "Together these used 8.4 vCPU-hours.", "These runs were for 4 cuts of its faces together."]}}